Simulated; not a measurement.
{"subject": "Segregation of C to the coincidence interface of Mo(110) with Si-terminated 3C-SiC(111)", "series": ["Guests at the coincidence interface of Mo(110) with Si-terminated 3C-SiC(111), in which the guest changes", "C at the interfaces of Mo (bcc), in which the other material or the faces that meet changes"], "method": "Plane-wave PAW r²SCAN, at a cutoff of 450 eV, with no spin–orbit coupling, zero-point energy or entropy. The periodic cell has 150 sites and one guest for every 0.84 nm² of the interface, 8.2 Å from its images. Its size is fixed, and its second interface, whose atoms are held, is 13.0 Å away across the Mo. The learned potential PET-MAD proposed forms at the interface from 70 starts. r²SCAN relaxed 7 of those forms, mostly the likeliest to be lowest. The perfect crystal, in a cell of 128 sites, was searched likewise. The starts had the guest both on sites and in holes, and an atom that it replaces goes to the perfect crystal. A guest beside a vacancy wasn't tried, and a large one may lie lower there. Nor was it tried on the sites of the SiC or inside that, where it may lie lower. Relaxations ran to 0.015 eV/Å, looser than the program's default, on 5 k-points with a Gaussian smearing of 0.25 eV. Each energy is a single point on 30 k-points, at a smearing of 0.15 eV, with a search for lower electronic states, extrapolated to no smearing. In those the program solves a few k-points and interpolates to the rest, which isn't its default, and the search's trials take a coarser mesh. The other cells' meshes are about as dense. The other methods are such single points on r²SCAN's lowest structures, scaled to their own volume of Mo: PBEsol (390 eV, lengths × 0.9932) and RPBE (390 eV, lengths × 1.008). Neighbours are an element's atoms up to 1.25 times as far as its nearest. A segregation energy is a form's energy less that of the guest's lowest form in the perfect crystal, so a negative one means that the interface binds it. Whether the guest would dissolve or precipitate isn't tested.", "known_errors": "In our tests on 6 cases at interfaces, twice the area moved the lowest segregation energy by 0.04 eV on average (8% of the mean size, and at most 0.11 eV), and the change in the work of separation by 0.07 eV on average (8% of the mean size, and at most 0.18 eV). Harder searches on other potentials found a form over 0.05 eV lower, in the bulk or at the interface, in none of 20 random cases, and on the faces in 4 of 20. None of those tests had a compound wire or SiO2. ", "lab_check": "Too few measurements could be compared to pass or fail our segregation energies at interfaces. Against the only one, a loosely measured enthalpy at Al's interface with Al₂O₃, r²SCAN bound the guest too weakly, by 57% of the measured size.", "clean_interface": {"method": "r²SCAN", "surface_cells_of_wire_and_partner": [6, 5], "angle_between_their_shortest_lattice_vectors_deg": 19.5, "wire_strain_percent": 0, "partner_principal_strains_percent": [2.3, 0.2], "wire_thickness_A": 13.0, "partner_thickness_A": 10.2, "wire_atoms_in_a_full_layer": 12, "wire_atoms_added_at_the_interface": -2, "wires_outer_layers": [{"atoms": 10, "spacing_from_the_partners_first_layer_A": 1.9}], "pairs_across_the_interface": {"Mo-C": {"shortest_A": 2.52, "within_2.76_A": {"pairs_per_nm2": 11.9, "mean_A": 2.53}}, "Mo-Si": {"shortest_A": 2.52, "within_3.18_A": {"pairs_per_nm2": 35.6, "mean_A": 2.62}}}, "work_of_separation_J_m2": 4.15, "parted_face": "The faces keep the interface's own arrangement or number of atoms, so they aren't both perfect.", "work_of_adhesion_against_a_perfect_face_J_m2": 3.71, "work_of_parting_one_layer_within_the_wire_J_m2": 5.89, "found_by": "learned potentials' searches over translations and the number of the wire's atoms, with the lowest forms relaxed in r²SCAN. The orientation and termination were chosen, and the interface was kept sharp."}, "in_the_perfect_crystal": [{"form": "interstitial", "r²SCAN": {"nearest_site_of_the_clean_cell_A": 1.58, "guest_to_neighbours_A": {"Mo": [1.94, 1.94, 2.18, 2.18, 2.18, 2.18]}, "guest_Voronoi_volume_A3": 9.2, "largest_move_of_the_host_A": 0.37, "guest_Bader_charge_e": -1.55}}, {"form": "in place of Mo", "r²SCAN": {"site_without_the_guest": {"neighbours": "14 Mo at a mean 2.91 Å", "Voronoi_volume_A3": 15.6}, "guest_off_that_site_A": 1.31, "guest_to_neighbours_A": {"Mo": [2.12, 2.12, 2.12, 2.12, 2.12]}, "guest_Voronoi_volume_A3": 13.0, "largest_move_of_the_host_A": 0.28, "guest_Bader_charge_e": -1.35, "above_the_lowest_eV": 1.39}}], "at_the_interface": [{"form": "interstitial, 2.0 Å from the plane", "such_places_per_nm2": 2.37, "r²SCAN": {"nearest_site_of_the_clean_cell_A": 1.96, "guest_to_neighbours_A": {"Mo": [2.03, 2.08, 2.1, 2.17, 2.17, 2.18]}, "guest_Voronoi_volume_A3": 9.7, "largest_move_of_the_host_A": 0.15, "guest_Bader_charge_e": -1.48, "segregation_energy_eV": -1.55}}, {"form": "interstitial, 2.0 Å from the plane", "such_places_per_nm2": 2.37, "r²SCAN": {"nearest_site_of_the_clean_cell_A": 1.99, "guest_to_neighbours_A": {"Mo": [2.06, 2.07, 2.11, 2.12, 2.13, 2.13]}, "guest_Voronoi_volume_A3": 9.4, "largest_move_of_the_host_A": 0.15, "guest_Bader_charge_e": -1.46, "segregation_energy_eV": -1.55}}, {"form": "interstitial, 2.0 Å from the plane", "such_places_per_nm2": 2.37, "r²SCAN": {"nearest_site_of_the_clean_cell_A": 1.97, "guest_to_neighbours_A": {"Mo": [2.01, 2.08, 2.09, 2.14, 2.18, 2.18]}, "guest_Voronoi_volume_A3": 9.7, "largest_move_of_the_host_A": 0.22, "guest_Bader_charge_e": -1.44, "segregation_energy_eV": -1.48}}, {"form": "interstitial, 2.0 Å from the plane", "such_places_per_nm2": 2.37, "r²SCAN": {"nearest_site_of_the_clean_cell_A": 1.85, "guest_to_neighbours_A": {"Mo": [1.99, 2.04, 2.11, 2.13, 2.26, 2.27]}, "guest_Voronoi_volume_A3": 10.0, "largest_move_of_the_host_A": 0.24, "guest_Bader_charge_e": -1.45, "segregation_energy_eV": -1.42}}, {"form": "interstitial, 2.0 Å from the plane", "such_places_per_nm2": 2.37, "r²SCAN": {"nearest_site_of_the_clean_cell_A": 1.8, "guest_to_neighbours_A": {"Mo": [1.96, 2.02, 2.07, 2.07, 2.31, 2.45]}, "guest_Voronoi_volume_A3": 10.0, "largest_move_of_the_host_A": 0.23, "guest_Bader_charge_e": -1.43, "segregation_energy_eV": -1.13}}, {"form": "interstitial, 1.9 Å from the plane", "such_places_per_nm2": 2.37, "r²SCAN": {"nearest_site_of_the_clean_cell_A": 1.62, "guest_to_neighbours_A": {"Mo": [1.94, 1.99, 2.1, 2.11, 2.27]}, "guest_Voronoi_volume_A3": 10.0, "largest_move_of_the_host_A": 0.36, "guest_Bader_charge_e": -1.44, "segregation_energy_eV": -1.05}}], "lowest_form": {"segregation_energy_eV": {"r²SCAN": -1.55, "PBEsol": -1.55, "RPBE": -1.4}, "agreement": "The methods agree on the sign. In r²SCAN, PBEsol and RPBE the interface binds the guest. They span 0.15 eV, or 10% of the largest."}, "cohesion": {"method": "The cell is parted between its two materials by 13 Å of vacuum, with a dipole correction, and relaxed. The change in the work of separation is the guest's energy on the faces less that in its lowest form at the interface (Rice and Wang's measure), so a positive one strengthens it and a negative one embrittles it. This is ideal brittle parting, with no plasticity, and it matters only as far as the guest gathers there. r²SCAN relaxed 5 of the potential's forms on the faces. The two materials stay joined at the cell's second interface.", "lab_check": "This sort missed its lab check, of the sign of a guest's effect on adhesion. With the guest in the lowest form that counted on either face, r²SCAN (in some cases r²SCAN+rVV10) had the right sign in 12 of 13 cases where it lowers a measured adhesion, and in 6 of 11 where it raises one (3 of 11 before we found values on oxides' faces unsound, and stopped counting them). With the guest kept on the wire's face those were 9 of 13 and 9 of 11. Most of the measurements are loose, and a bare face can be far more reactive than a real one.", "doubts": ["Some of these results are doubtful; see the notes after them."], "with_the_guest_on_the_face_of_the_wire": {"form": "added, 0.7 Å beneath the outermost plane of the face of Mo, though open to the vacuum", "r²SCAN": {"guest_to_neighbours_A": {"Mo": [2.11, 2.11, 2.19, 2.19, 2.2]}, "largest_move_of_the_host_A": 0.24, "guest_Bader_charge_e": -1.37, "change_in_work_function_eV": 0.04, "segregation_energy_eV": -1.79}, "change_in_work_of_separation_eV_per_guest": {"r²SCAN": -0.24, "PBEsol": -0.24, "RPBE": -0.21}, "at_this_coverage": {"r²SCAN": {"J_m2": -0.05, "percent_of_the_clean_work": -1.1}}, "agreement": "The methods agree on the sign. In r²SCAN, PBEsol and RPBE it lowers the work of separation of the interface. They span 0.03 eV, or 12% of the largest."}, "with_the_guest_on_the_face_of_the_other_material": {"form": "added, 0.8 Å beyond the outermost plane of the face of SiC", "r²SCAN": {"guest_to_neighbours_A": {"C": [1.68], "Si": [1.93, 1.93, 1.94]}, "largest_move_of_the_host_A": 0.28, "guest_Bader_charge_e": -1.7, "change_in_work_function_eV": -1.15, "segregation_energy_eV": -0.69}, "change_in_work_of_separation_eV_per_guest": {"r²SCAN": 0.86, "PBEsol": 0.49, "RPBE": 0.58}, "at_this_coverage": {"r²SCAN": {"J_m2": 0.16, "percent_of_the_clean_work": 3.9}}, "agreement": "The methods agree on the sign. In r²SCAN, PBEsol and RPBE it raises the work of this parting, which isn't the easiest. They span 0.37 eV, or 43% of the largest."}, "notes_on_the_results": {"doubts": ["In r²SCAN, PBEsol and RPBE, on the faces, the cell without the guest is magnetic, and the guest can change its moments."]}}, "structure": {"about": "The lowest form at the interface, relaxed in r²SCAN, in Å, from the guest outwards. The interface is normal to z.", "cell": [[-2.729, 7.718, 0.0], [-10.914, 0.0, 0.0], [0.109, -0.55, 23.147]], "atoms": "C 0.00 0.00 0.00; Mo -0.62 -1.56 1.15; Mo 0.56 1.53 -1.29; Mo -0.87 1.56 1.11; Mo 1.90 0.13 1.03; Mo 1.38 -1.15 -1.22; Mo -1.42 -1.00 -1.31; Mo -2.28 1.52 -1.19; Si -1.79 0.05 2.95; Si 0.98 -1.48 3.00; Si 0.93 1.62 2.96; Mo -0.42 0.23 -3.48; Mo 1.71 -2.99 1.06; Mo -3.54 0.11 1.02; Mo 1.72 3.12 1.00; Mo 3.21 1.53 -1.20; Mo -0.37 -3.58 -1.18; C -0.87 -1.50 3.56; C -0.88 1.61 3.56; C 1.87 0.08 3.56; Mo 2.29 0.23 -3.46; Mo 0.50 -2.37 -3.46; Mo 4.07 -1.00 -1.24; Mo -4.11 -1.08 -1.18; Mo 2.39 -3.70 -1.21; Si -1.83 -3.05 2.94; Mo -1.33 2.79 -3.44; Si -1.82 3.17 2.94; Mo 1.43 2.80 -3.49; Mo -3.17 0.24 -3.46; Si 3.70 0.06 2.93; Mo -2.25 -2.34 -3.47; Mo -3.76 -2.98 1.04; Mo -3.71 3.08 1.02; Mo -3.08 -3.71 -1.20; Mo 4.57 1.64 1.03; C 1.87 -3.02 3.59; C -3.60 0.07 3.56; C 1.85 3.15 3.56; Mo 4.77 -1.60 1.03; Mo -4.92 1.50 -1.19; Mo 3.22 -2.35 -3.47; Si 3.66 -3.02 2.93; Si -4.51 -1.47 2.96; Si -4.53 1.60 2.93; Si 3.64 3.15 2.92; Si -0.86 -1.48 5.45; Si -0.87 1.61 5.45; Si 1.88 0.08 5.46; Mo 0.49 1.51 -5.69; Mo -1.34 -1.08 -5.66; C -3.62 -3.03 3.58; Mo 1.39 -1.07 -5.68; C -3.62 3.14 3.57; C 4.59 -1.48 3.57; Mo -4.04 2.79 -3.45; C 4.58 1.61 3.56; C 0.06 0.07 6.05; Mo 4.14 2.79 -3.45; Mo 5.04 0.23 -3.46; Mo -2.24 1.51 -5.69; Mo 5.11 -3.57 -1.19; Si 1.88 -3.02 5.47; Si -3.59 0.07 5.45; Si 1.87 3.16 5.45; Mo 3.22 1.50 -5.69; Mo -0.42 -3.63 -5.66; C 0.06 -3.02 6.05; C -2.67 -1.47 6.05; C -2.67 1.61 6.06; C 0.06 3.15 6.05; C 2.79 -1.47 6.05; C 2.79 1.62 6.06; Mo -4.07 -1.07 -5.68; Mo 4.12 -1.07 -5.66; Mo 2.32 -3.64 -5.68; Si -3.59 -3.02 5.46; Si -3.59 3.15 5.45; Mo 5.96 -2.35 -3.46; Si 4.60 -1.47 5.46; Si 4.60 1.61 5.45; Mo -3.14 -3.65 -5.68; Mo -4.97 1.50 -5.68; Mo -0.40 0.22 -7.92; Si 0.06 0.08 7.96; C -5.40 0.07 6.06; Mo 2.32 0.21 -7.88; Mo 0.50 -2.36 -7.88; Mo 5.04 -3.63 -5.67; Mo -1.35 2.79 -7.89; Mo -3.14 0.21 -7.88; Si -2.65 -1.47 7.95; Mo 1.37 2.77 -7.93; Si 0.07 -3.02 7.96; Mo -2.26 -2.37 -7.89; Si 0.07 3.15 7.95; Si -2.66 1.62 7.97; Si 2.80 -1.47 7.95; Si 2.80 1.62 7.97; C -5.40 3.15 6.05; C 1.00 -1.46 8.55; C 5.52 -3.02 6.06; C -1.75 0.09 8.58; C 0.98 1.61 8.57; Mo 3.20 -2.37 -7.89; C -1.75 -3.01 8.52; C -1.73 3.16 8.57; Mo 4.11 2.79 -7.89; Mo -4.08 2.77 -7.93; C 3.70 0.09 8.58; Mo 5.05 0.22 -7.92; Si -5.39 0.08 7.96; C -4.45 -1.46 8.55; C 3.71 -3.02 8.52; C -4.48 1.61 8.58; C 3.73 3.16 8.57; Si -5.39 3.16 7.95; Si 5.53 -3.02 7.96; Mo 5.95 -2.36 -7.88; Mo 0.47 1.48 -10.06; Mo -1.28 -1.08 -10.06; Mo 1.49 -1.07 -10.12; Mo -2.23 1.49 -10.10; Si 0.97 -1.47 10.44; Si -1.72 0.06 10.50; Si 1.01 1.64 10.48; Mo 3.23 1.49 -10.10; Mo -3.96 -1.07 -10.12; Mo 4.18 -1.08 -10.06; Mo -0.53 4.07 -10.16; Si -1.73 -3.00 10.42; Mo 2.22 4.06 -10.05; C -0.82 -1.49 10.95; Si -1.74 3.19 10.49; Si 3.74 0.06 10.50; Mo -3.23 4.06 -10.05; C -0.80 1.63 11.17; Mo -4.99 1.48 -10.06; C 1.89 0.08 11.20; Si -4.49 -1.47 10.44; Si 3.73 -3.00 10.42; Si -4.45 1.64 10.48; Si 3.72 3.19 10.49; C 1.91 3.19 10.98; C 1.94 -2.99 11.07; C -3.57 0.08 11.20; C -3.54 3.19 10.98; C 4.64 -1.49 10.95; C -3.52 -2.99 11.07; C 4.66 1.63 11.17; Mo -5.99 4.07 -10.16"}, "run_times": ["relaxations with the learned potential PET-MAD, which propose the guest's sites, 3 runs (128 to 150 atoms): 87 to 360 s each on 16 vCPUs (AMD EPYC).", "r²SCAN relaxation, 13 runs (128 to 151 atoms): 138 to 664 s each on 8 vCPUs (AMD EPYC, Intel Xeon).", "r²SCAN single point, with a search for lower electronic states, in the DFT code, 8 runs (128 to 151 atoms): 340 to 793 s each on 16 vCPUs (AMD EPYC).", "r²SCAN single point, with a search for lower electronic states, in the DFT code, 2 runs (128 to 129 atoms): 32 to 37 s each on one H100.", "PBEsol stresses of the perfect crystal, for its lattice, in the DFT code (1 atoms): 5 s on 16 vCPUs (AMD EPYC).", "PBEsol single point, with a search for lower electronic states, in the DFT code, 8 runs (128 to 151 atoms): 18 to 75 s each on one H200.", "RPBE stresses of the perfect crystal, for its lattice, in the DFT code (1 atoms): 4 s on 16 vCPUs (AMD EPYC).", "RPBE single point, with a search for lower electronic states, in the DFT code, 8 runs (128 to 151 atoms): 19 to 63 s each on one H200.", "r²SCAN relaxation, 11 runs (150 to 151 atoms): 15 to 28 s each on one H200.", "r²SCAN relaxation (151 atoms): 686 s on 16 vCPUs (Intel Xeon).", "r²SCAN single point, with a search for lower electronic states, in the DFT code, 8 runs (150 to 151 atoms): 76 to 99 s each on one H200."]}